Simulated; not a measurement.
{"formula": "Ag2AuSiSe4", "space_group": "I-42m", "property": "plasma frequency and Fermi velocity", "method": {"name": "r²SCAN+rVV10", "program": "The DFT code and BoltzTraP2 26.3.1", "known_error": "In our tests on 28 metals, its plasma frequencies missed the measured ones by 13% in the median and were mostly too high, most of all in the magnets Fe and FeSn, at 1.7 and 2.6 times the measured."}, "notes": ["BoltzTraP2 interpolated the bands from 105 irreducible k-points. The sums over the Fermi surface are at 300 K, without spin–orbit coupling. The plasma frequency is Drude's, unscreened. All electrons are taken to have one mean free path λ, which isn't calculated. Correlations that make electrons heavier are left out."], "values": {"plasma_frequency_eV": 2.13, "rms_fermi_velocity_1e5_m_per_s": 2.23, "resistivity_times_mean_free_path_1e-16_ohm_m2": 25.9, "lowest_plasma_frequency_eV": 1.77, "highest_plasma_frequency_eV": 2.29, "resistivity_times_mean_free_path_along_best_axis_1e-16_ohm_m2": 21.6, "resistivity_times_mean_free_path_along_worst_axis_1e-16_ohm_m2": 43.2}, "structure": {"cell": {"a": 5.81, "c": 11.579}, "sites": [["Ag", "4d", 0, 0.5, 0.25], ["Au", "2a", 0, 0, 0], ["Si", "2b", 0, 0, 0.5], ["Se", "8i", 0.2277, 0.2277, 0.3868]], "relaxed_in": "r²SCAN+rVV10", "starting_structure": "a calculated one from the Alexandria database"}, "ground_state": {"method": "r²SCAN+rVV10", "program": "dft", "energy_above_hull_meV_per_atom": 105, "magnetic_order": "none"}, "notes_on_the_results": {"notes": ["The plasma frequency is 2.29 eV in the ab plane and 1.77 along c, with a root mean square of 2.13. On their own k-mesh, these sums have 0.85 states per eV and atom at the Fermi level.", "The resistivity times λ is 21.6 × 10⁻¹⁶ Ω m² in the ab plane and 43.2 along c, with a harmonic mean of 25.9."]}, "run_times": {"this_property": ["r²SCAN+rVV10 single point with band energies (8 atoms, 245 k-points, bands at 46 k-points): 30 s on 4 vCPUs (Intel Xeon).", "r²SCAN+rVV10 single point with band energies, 2 runs (8 atoms, 245 k-points): 14 s (bands at 105 k-points) and 18 s (bands at 320 k-points) on 16 vCPUs.", "BoltzTraP2, band interpolation and Boltzmann transport, 2 runs (8 atoms, 3 bands): 2 s (46 irreducible k-points) and 2 s (105 irreducible k-points) on 4 vCPUs (AMD EPYC).", "Together these used 11 vCPU-minutes."]}}